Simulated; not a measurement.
{"formula": "Mg4Pd3Cu", "space_group": "R-3m", "property": "optical response and colour of a metal", "method": {"name": "r²SCAN", "program": "dft", "known_error": "In our tests on 21 metals, its reflectance near 633 nm missed the measured one by 4 percentage points in the median, but by 19 to 28 in copper, TiN and AuAl₂, and in an earlier test by 38 in VN."}, "notes": ["The spectrum is that of independent particles, without local fields or spin–orbit coupling. The free electrons' damping isn't calculated, but taken as 0.1 eV. The transitions between bands are smeared by 0.1 eV, and their lifetimes, which would smooth peaks and dips, are left out.", "A reflectance is a flat surface's at normal incidence, and the colour is that of its mirror reflection in daylight. They and ε are means over polarisations. The film is free-standing and has that mean ε, and the sunlight is AM1.5G. The sphere is far smaller than the wavelength, and a value for a range is a mean over photon energy. The dip is the lowest clear local minimum from 390 to 750 nm, and its place is only rough.", "The lowest plasmon is taken as the first energy at which ε₁ rises through zero with an ε₂ under 2, or under 5 if that zero is sharp. The strongest peak of energy loss can lie far higher. Over 8 eV ε₁ often grazes zero, so the plasmon can be many eV wide, and another zero could have counted. Its energy hasn't been tested against measurement."], "structure": {"cell": {"a": 4.452, "c": 21.854}, "sites": [["Mg", "6c", 0, 0, 0.1249], ["Mg", "6c", 0, 0, 0.3748], ["Pd", "3a", 0, 0, 0], ["Pd", "6c", 0, 0, 0.2488], ["Cu", "3b", 0, 0, 0.5]], "relaxed_in": "r²SCAN", "starting_structure": "a calculated one from the Alexandria database"}, "values": {"unscreened_plasma_energy_of_free_electrons_eV": 7.74, "least_unscreened_plasma_energy_over_polarisations_eV": 7.49, "polarisation_of_plasmon_and_onset": "none, as they are those of the mean ε", "lowest_plasmon_eV": 12.28, "interband_onset_eV": null, "reflectance_percent": {"450 nm": 58, "550 nm": 61, "633 nm": 79, "650 nm": 82}, "permittivity_at_633_nm": {"ε1": -10, "ε2": 4.8}, "dip_in_reflectance": {"wavelength_nm": 490, "reflectance_percent": 52}, "interband_ε2": {"0.5 eV": 44, "0.75 eV": 11, "1 eV": 4.7, "1.25 eV": 2.9, "1.5 eV": 2.3, "2 eV": 4.3, "3 eV": 6.6, "5 eV": 3.4}, "plasmonic_quality_−ε1/ε2_at_633_nm": 2.1, "colour_CIELAB": {"L*": 84, "a*": 10, "b*": 6, "C*": 12}, "sunlight_absorbed_by_an_opaque_piece_percent": 20, "daylight_through_a_10_nm_film_percent": 48, "width_of_hyperbolic_range_eV": 0.0, "absorption_of_a_small_sphere_in_water_um2_per_um3": {"400 to 700 nm": 30, "700 to 1350 nm": 1.2}, "mean_interband_ε2_from_800_to_2500_nm": 9.1}, "ground_state": {"method": "r²SCAN", "program": "dft", "energy_above_hull_meV_per_atom": 20, "magnetic_order": "none"}, "notes_on_the_results": {"notes": ["The free electrons' plasma energy is 7.74 eV (7.9 across c and 7.5 along c). The mean ε₁ first rises through zero at 7.03 eV, but with an ε₂ of 2.1 that is too damped to count as a plasmon. With such a loss a zero counts only if its width is under a fifth of its energy, and this one's width is 4.27 eV. The lowest zero that is sharp, or has little loss, is the plasmon at 12.28 eV.", "Up to 8 eV, the mean ε₂ of the transitions between bands has a local peak of 9.0 at 2.6 eV. It is already over 1 at 0.3 eV, the lowest energy that is looked at, so no onset is given. A clear window, in which it stays under 1 just above the plasmon, is looked for only where the plasmon lies under 5 eV.", "Between 0.5 and 5 eV, a small sphere of it in water absorbs with its most prominent peak at 2.36 eV, where its cross-section for each volume is 35 μm² per μm³ and ε is −4.8 + 6.9i for the polarisation that absorbs most. By 5 eV that cross-section has risen further, to 124. The sphere's plasmon needs ε₁ near −3.5 and a small ε₂."]}, "run_times": {"this_property": ["r²SCAN single point with independent-particle optics (8 atoms, 500 k-points, 54 empty bands): 29 min on 4 vCPUs (AMD EPYC)."]}}